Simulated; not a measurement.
{"material": "amorphous Ga₃₉Zn₃₃In₂₈ oxide", "family": "amorphous oxide semiconductors", "design": {"base": "Zn", "second": "In", "second_percent": 28, "third": "Ga", "third_percent": 39, "fourth": null, "fourth_percent": 0}, "nominal_atomic_percent": {"Ga": 16.7, "In": 11.99, "O": 57.17, "Zn": 14.13}, "method": "One cell of this glass, which learned potentials quenched from the melt and DFT then relaxed. One cell's values scatter about the glass's. Springs kept the hot anions from pairing. So fast a quench leaves more disorder than a real glass has, and the composition may really crystallise or unmix. VASP then calculated the cells in r²SCAN+rVV10 at one k-point, without spin. A cell counts as relaxed if no force is over 0.15 eV/Å. A learned potential proposes how the ions follow a strain or a field, and directions in which it slides are pinned. That can leave one cell's modulus a fifth too high. The moduli are Voigt's averages, an upper bound. Neighbours are counted within 1.32 times the cation's usual distance to its three nearest anions, and their means are over the cations. The mean bond length averages each kind of bond's median. The formation energy is from the elements' crystals and molecules, whose runs had their own cutoff and k-meshes, with no correction. The electrons' responses are plain r²SCAN's. The spectrum is of independent electrons on a finer mesh, with the empty bands raised by HSE06's shift. Tauc's line is fitted where α is 30,000 to 200,000 per cm, and no gap is given where it ends well below the cells' lowest transitions. The index is at 633 nm, from ε∞ in a finite field, with that spectrum's dispersion.", "check_against_measurements": {"summary": "Against measurements on dense films and bulk glasses of oxides and oxynitrides, this method's mean error, and its root-mean-square error in a change, were: density 1% low and 5% (45 cases); Young's modulus 18% low and 21% (29 cases); index 1% high and 3% (34 cases); dielectric constant κ 3% low and 37% (76 cases); Tauc gap 13% low and 23% (31 cases, and 1 with no value). Over amorphous materials of all sorts, they were 1% high and 2% for 50 bond lengths, and 1% high and 13% for 53 coordination numbers. No formation energy or thermal conductivity was compared.", "properties": {"density": {"bar": "met", "least_change_taken_as_resolved": "12%"}, "Young's modulus": {"bar": "missed, with an error in a change of 21% (23% among films), against a bar of 11% and 64% for predicting no change", "least_change_taken_as_resolved": "26%"}, "refractive index": {"bar": "missed, with an error in a change of 4.1% among films, against a bar of 3.5% and 19% for predicting no change", "least_change_taken_as_resolved": "7%"}, "dielectric constant κ": {"bar": "missed, with an error in a change of 37% (45% among films), against a bar of 15% and 90% for predicting no change", "least_change_taken_as_resolved": "57%"}, "mean bond length": {"bar": "missed, with an error in a change of 2.7% among films, against a bar of 2% and 22% for predicting no change", "least_change_taken_as_resolved": "4%"}, "mean coordination number": {"bar": "missed, with an error in a change of 13% (15% among films), against a bar of 10% and 69% for predicting no change", "least_change_taken_as_resolved": "17%"}}}, "atoms_in_the_cell": {"Ga": 16, "In": 12, "O": 56, "Zn": 14}, "density_g_per_cm3": 5.853, "youngs_modulus_gpa": 106.368, "mean_coordination": 4.667, "mean_bond_length_angstrom": 2.012, "formation_energy_ev_per_atom": -1.8, "bulk_modulus_gpa": 107.941, "shear_modulus_gpa": 39.815, "failures": [], "structure_from_the_learned_potential": {"cubic_cell_side_angstrom": 10.731, "positions_angstrom": {"Ga": [[5.294, 9.609, 5.235], [9.139, 8.138, 1.531], [5.597, 5.178, 10.038], [0.637, 5.35, 8.546], [2.197, 0.818, 0.346], [6.169, 1.553, 3.598], [3.59, 3.934, 4.492], [5.902, 10.484, 8.375], [10.299, 2.997, 7.37], [0.107, 5.64, 1.673], [4.335, 8.28, 0.509], [2.616, 4.307, 0.201], [2.816, 1.479, 7.898], [3.271, 9.047, 8.319], [2.894, 6.474, 2.803], [6.786, 8.261, 10.162]], "In": [[2.693, 9.989, 2.852], [10.343, 0.299, 2.518], [2.17, 8.252, 5.708], [8.378, 3.275, 1.198], [0.876, 8.423, 10.387], [5.641, 7.21, 7.423], [8.229, 0.55, 6.041], [8.272, 5.155, 6.682], [5.507, 3.975, 2.143], [0.234, 10.72, 7.886], [0.511, 5.355, 5.109], [9.227, 8.126, 8.024]], "O": [[8.39, 7.996, 3.232], [7.439, 2.06, 4.758], [1.774, 0.802, 9.325], [5.869, 7.874, 5.411], [9.745, 0.688, 4.516], [3.64, 7.686, 7.106], [0.882, 3.297, 8.604], [7.643, 9.569, 9.08], [1.37, 1.322, 6.676], [3.751, 2.992, 7.83], [7.219, 4.295, 10.228], [1.506, 5.546, 6.931], [9.361, 1.424, 7.617], [5.305, 8.731, 8.921], [9.553, 4.647, 8.267], [6.243, 1.135, 9.56], [10.019, 4.602, 0.398], [0.116, 7.494, 1.399], [1.831, 3.814, 4.215], [3.43, 8.094, 2.115], [2.254, 5.379, 9.552], [10.089, 5.393, 3.301], [9.436, 9.563, 6.536], [1.524, 9.103, 7.546], [8.792, 10.011, 1.461], [1.567, 0.996, 3.278], [3.736, 0.344, 1.212], [9.906, 3.731, 5.717], [10.573, 6.941, 9.202], [2.01, 6.702, 4.351], [1.098, 10.215, 1.147], [5.494, 6.87, 0.08], [9.74, 6.785, 5.972], [4.391, 4.761, 5.874], [1.731, 2.688, 0.73], [7.596, 6.78, 8.132], [3.995, 10.731, 7.938], [9.022, 1.945, 10.386], [5.933, 9.337, 0.845], [0.798, 9.288, 4.353], [7.242, 3.355, 7.346], [3.511, 9.712, 4.793], [8.244, 7.35, 0.151], [7.175, 5.371, 4.995], [1.955, 5.34, 1.66], [9.957, 2.446, 2.423], [4.343, 5.395, 3.257], [6.332, 10.505, 6.543], [5.08, 5.38, 8.313], [4.444, 4.117, 0.365], [6.539, 1.986, 1.79], [4.665, 2.679, 3.632], [6.024, 10.445, 3.712], [10.192, 9.638, 9.483], [2.908, 8.62, 10.109], [7.386, 4.725, 2.278]], "Zn": [[9.811, 8.416, 4.895], [8.726, 5.649, 9.876], [0.032, 2.86, 10.256], [7.512, 2.596, 9.069], [5.542, 0.711, 0.574], [0.942, 0.462, 5.059], [7.042, 9.373, 2.524], [9.228, 2.67, 4.249], [8.712, 0.014, 10.226], [3.19, 4.939, 7.674], [5.431, 3.563, 7.131], [5.443, 6.092, 4.784], [8.231, 5.972, 3.55], [1.227, 2.84, 2.706]]}}, "structure_relaxed_by_dft": {"cubic_cell_side_angstrom": 10.689, "positions_angstrom": {"Ga": [[5.262, 9.587, 5.219], [9.122, 8.104, 1.545], [5.595, 5.14, 9.994], [0.642, 5.32, 8.521], [2.181, 0.796, 0.346], [6.129, 1.55, 3.58], [3.573, 3.923, 4.483], [5.875, 10.46, 8.338], [10.417, 2.91, 7.283], [0.104, 5.598, 1.67], [4.329, 8.266, 0.507], [2.605, 4.277, 0.166], [2.768, 1.517, 7.89], [3.267, 9.017, 8.279], [2.876, 6.445, 2.775], [6.776, 8.207, 10.108]], "In": [[2.673, 9.95, 2.851], [10.296, 0.307, 2.522], [2.133, 8.203, 5.69], [8.345, 3.267, 1.185], [0.876, 8.366, 10.349], [5.628, 7.174, 7.386], [8.186, 0.606, 6.033], [8.263, 5.075, 6.678], [5.477, 3.952, 2.122], [0.187, 10.651, 7.871], [0.498, 5.345, 5.088], [9.194, 8.066, 7.958]], "O": [[8.355, 7.972, 3.251], [7.401, 2.088, 4.727], [1.728, 0.773, 9.283], [5.863, 7.856, 5.39], [9.694, 0.71, 4.509], [3.615, 7.631, 7.072], [0.963, 3.291, 8.598], [7.609, 9.527, 9.02], [1.271, 1.408, 6.671], [3.719, 3.015, 7.787], [7.214, 4.255, 10.186], [1.494, 5.556, 6.894], [9.323, 1.432, 7.626], [5.267, 8.703, 8.869], [9.546, 4.572, 8.244], [6.22, 1.148, 9.517], [9.986, 4.566, 0.386], [0.144, 7.455, 1.418], [1.806, 3.803, 4.218], [3.417, 8.069, 2.11], [2.266, 5.425, 9.519], [10.033, 5.354, 3.299], [9.372, 9.545, 6.506], [1.505, 9.079, 7.505], [8.75, 9.972, 1.476], [1.573, 1.006, 3.282], [3.729, 0.311, 1.199], [9.888, 3.711, 5.691], [10.519, 6.9, 9.175], [1.974, 6.683, 4.313], [1.077, 10.165, 1.157], [5.474, 6.835, 0.076], [9.691, 6.771, 5.983], [4.381, 4.77, 5.852], [1.732, 2.66, 0.717], [7.568, 6.729, 8.146], [3.956, 0.031, 7.882], [8.998, 1.911, 10.36], [5.932, 9.302, 0.833], [0.772, 9.264, 4.323], [7.216, 3.289, 7.286], [3.474, 9.67, 4.794], [8.219, 7.302, 0.181], [7.15, 5.36, 5.019], [1.949, 5.276, 1.656], [9.926, 2.443, 2.397], [4.333, 5.376, 3.233], [6.302, 10.496, 6.509], [5.089, 5.35, 8.268], [4.43, 4.072, 0.343], [6.528, 1.981, 1.774], [4.61, 2.649, 3.604], [5.978, 10.402, 3.683], [10.134, 9.562, 9.466], [2.893, 8.61, 10.071], [7.35, 4.705, 2.285]], "Zn": [[9.725, 8.398, 4.864], [8.706, 5.627, 9.818], [0.034, 2.819, 10.2], [7.558, 2.556, 9.003], [5.527, 0.713, 0.569], [0.932, 0.476, 5.052], [7.017, 9.34, 2.512], [9.187, 2.692, 4.208], [8.663, 10.685, 10.197], [3.197, 4.992, 7.629], [5.409, 3.544, 7.102], [5.429, 6.086, 4.741], [8.182, 5.948, 3.553], [1.237, 2.841, 2.689]]}}, "run_times": ["melt and quench on the learned potential PET-MAD-S 1.6 (with VASP's single points, to correct its pressure), 6 runs (98 to 103 atoms): 2,205 to 3,470 s each on 16 vCPUs (AMD EPYC, Intel Xeon).", "r²SCAN+rVV10 relaxation in VASP, 6 runs (98 to 103 atoms): 830 to 5,510 s each on 16 vCPUs (AMD EPYC, Intel Xeon).", "r²SCAN response to a field in VASP, 4 runs (98 atoms): 2,194 to 3,218 s each on 16 vCPUs (AMD EPYC, Intel Xeon).", "r²SCAN+rVV10 force constants in VASP, 4 runs (98 atoms): 1,295 to 1,886 s each on 16 vCPUs (AMD EPYC, Intel Xeon).", "r²SCAN+rVV10 elastic constants in VASP, 6 runs (98 to 103 atoms): 2,504 to 4,302 s each on 16 vCPUs (AMD EPYC, Intel Xeon).", "HSE06 levels in VASP, 4 runs (98 atoms): 291 to 375 s each on 16 vCPUs (AMD EPYC).", "r²SCAN optical spectrum in VASP, 4 runs (98 atoms): 1,363 to 1,891 s each on 16 vCPUs (AMD EPYC, Intel Xeon)."]}